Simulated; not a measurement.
{"formula": "SbAsTeSe2", "space_group": "R3m", "property": "point defect", "of": {"defect": "Sn on As's site"}, "method": {"name": "HSE06 supercell at one k-point, with the atoms held where r²SCAN+rVV10 left them after a search in PBEsol, and corrected for its size", "program": "VASP 6.6.1, with our DFT code for the band gap and the permittivities, our DFT code for the step to the valence-band top, and pydefect 0.10.1 for the correction", "known_error": "Twenty donors' levels were 0.13 eV from measured ones on average, but the eight deeper than 0.1 eV were 0.3 off and the worst 1.2. Any check of this hybrid's levels against measurement, here or in the notes, used r²SCAN's step from the supercell's highest filled level to the valence-band top. None was repeated with the hybrid's own step, which is used here. That step is calculated in our DFT code, and is taken to be the same in VASP."}, "notes": ["Only the nearest neighbours are listed, so longer bonds may be left out.", "The remaining notes are on the crystal's structure and ground state.", "The ground state's two gaps alone don't show whether spin–orbit coupling has inverted the bands.", "Without spin–orbit coupling, a narrow gap in r²SCAN+rVV10 of a compound of Sb, Te, Hg or Tl can be too wide as well as too narrow.", "With spin–orbit coupling a gap in r²SCAN+rVV10 is usually too narrow, unless the bands are inverted, so it needn't be nearer the real one than the gap without."], "caution": "Some of these results are doubtful; see the notes after them.", "structure": {"cell": {"a": 3.994, "c": 29.117}, "sites": [["Sb", "3a", 0, 0, 0], ["As", "3a", 0, 0, 0.2115], ["Te", "3a", 0, 0, 0.8235], ["Se", "3a", 0, 0, 0.3875], ["Se", "3a", 0, 0, 0.6035]], "relaxed_in": "r²SCAN+rVV10", "starting_structure": "a calculated one, made by putting other elements into a structure from the Materials Project or the Crystallography Open Database and relaxing it with the learned potential PET-OMat"}, "values": {"host_band_gap_eV": 0.48, "stable_charges": [1, -1], "further_charges_may_be_stable": true, "transition_levels": [{"charges": "+1/-1", "above_valence_band_eV": 0.18, "below_conduction_band_eV": 0.3}]}, "ground_state": {"method": "r²SCAN+rVV10", "program": "our DFT code", "energy_above_hull_meV_per_atom": 6, "magnetic_order": "none"}, "notes_on_the_results": {"notes": ["Charges from +1 to −1 were calculated, in a supercell of 50 atoms whose images lie 10.6 Å apart. There, at one mean-value k-point, away from Γ, VASP relaxed eight defect structures with PBEsol, and then, with r²SCAN+rVV10, the best at each charge that the defect held. A relaxation stops, often at its first step in the second functional, once it is predicted to gain under 4 meV more in the first or 8 meV in the second, and that gain is counted. One that runs out of steps may have up to 50 meV left. The size correction (after Kumagai and Oba) uses a static permittivity of 20 to over 200 by axis, from our DFT code's perturbation theory with r²SCAN. That functional gives this crystal a direct gap of only 0.30 eV, so the permittivity is a rough one, from a coarse k-mesh that avoids the points of high symmetry.", "VASP then ran HSE06 on three of the defect's structures and on the perfect cell, with the atoms held. Those are the states that were stable in r²SCAN or might become so, and the hybrid hasn't tested any other charge. The valence-band top is the perfect cell's highest level, moved by HSE06's own step from its k-point to the true top, and the gap of 0.5 eV is HSE06's by our DFT code. These values leave out spin–orbit coupling, which narrows the ground state's gap by 0.13 eV. The step from the perfect cell's highest filled level to the valence-band top is 0.22 eV, by two HSE06 runs in our DFT code on r²SCAN+rVV10's structures: the perfect supercell at its one k-point, and the crystal's own cell on a k-mesh. Having only one k-point shifts that level, usually downwards through the exact exchange, and counting the step from it cancels that error.", "As the Fermi level rises through the gap, the defect's charge goes from +1 to −1. (+1/−1) lies 0.18 eV above the valence-band top and 0.30 eV below the conduction-band bottom. It takes more than one electron at once, but there the charge 0 lies 0.04 eV higher, so near that a negative U isn't shown.", "Counting from the valence-band top, the study from r²SCAN+rVV10's energies, in the same gap, has (+1/−1) at 0.21 eV. Not all of that study's levels are settled.", "At a charge of −1, it has 3 Se at 2.94 Å and 3 Te at 3.00 Å, where As had 3 Te at 2.80 Å and 3 Se at 2.87 Å. At a charge of +1, it has 3 Se at 2.83 Å and 3 Te at 2.94 Å, where As had 3 Te at 2.80 Å and 3 Se at 2.87 Å."]}, "run_times": {"this_property": ["Our DFT code, r²SCAN single point, 2 runs (5 atoms): 6 s (100 k-points) and 8 s (392 k-points) on 4 vCPUs (AMD EPYC).", "Our DFT code, r²SCAN single point with band energies, 3 runs (5 atoms, 200 k-points): from 6 s (bands at 3 k-points) to 18 s (bands at 104 k-points) on 4 vCPUs (AMD EPYC), summing to 32 s.", "Our DFT code, HSE06 single point with band energies (5 atoms, 121 k-points, bands at 6 k-points): 71 s on 16 vCPUs (Intel Xeon).", "Our DFT code, r²SCAN single point with band energies (5 atoms, 169 k-points, bands at 4 k-points): 5 s on 4 vCPUs (AMD EPYC 9R45).", "Our DFT code, r²SCAN DFPT permittivity and Born charges with their ground state (5 atoms, 100 k-points): 3.9 min on 4 vCPUs (AMD EPYC 9R45).", "Our DFT code, r²SCAN DFPT Γ-point phonons with their ground state (5 atoms, 100 k-points): 17 min on 4 vCPUs (Intel Xeon Platinum 8375C).", "pydefect, finite-size charge corrections, 10 runs: 2 to 4 s each on 4 vCPUs (AMD EPYC), summing to 28 s.", "Our DFT code, HSE06 single point of the perfect supercell for the step to the valence-band top (50 atoms, 1 k-point): 15 s on 16 vCPUs (Intel Xeon).", "Our DFT code, HSE06 single point with band edges for the step to the valence-band top (5 atoms, 147 k-points): 10 s on 16 vCPUs (Intel Xeon).", "Its runs, timed or not, include those on the perfect crystal, and the semilocal search for the defect's structures."]}}